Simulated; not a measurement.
{"formula": "BiInTeO6", "space_group": "P-31c", "property": "dielectric response", "method": {"name": "r²SCAN perturbation theory, at 0 K", "program": "dft", "known_error": "In our tests of r²SCAN on salts of Pb or Bi, without spin–orbit coupling, the static permittivity was typically 17% from the measured one and up to 68% (12 crystals), and no electronic permittivity under 10 was compared with a measurement."}, "notes": ["The indices and the reflectance, at normal incidence, hold well below the gap and above the vibrations, and the polarisability is by Clausius and Mossotti's relation. A single permittivity is a mean over directions, and the single index and the reflectance follow from the mean electronic permittivity. The principal indices are listed lowest first, and the birefringence is their spread.", "Tensors have x along a and y in the plane of a and b, and a Born tensor is that of the atom at its site's listed position, with a row for each direction of the field.", "The listed frequencies are harmonic, at Γ and transverse, with each degenerate set given once. Stability away from Γ wasn't calculated.", "The remaining notes are on the crystal's structure and ground state.", "With spin–orbit coupling a gap in r²SCAN is usually too narrow, so it needn't be nearer the real one than the gap without."], "structure": {"cell": {"a": 5.42, "c": 9.764}, "sites": [["Bi", "2b", 0, 0, 0], ["In", "2c", "1/3", "2/3", 0.25], ["Te", "2d", "2/3", "1/3", 0.25], ["O", "12i", 0.0312, 0.378, 0.6386]], "relaxed_in": "r²SCAN", "starting_structure": "a calculated one from the Alexandria database"}, "values": {"static_permittivity": 25.0, "electronic_permittivity": 4.75, "ionic_permittivity": 20.2, "refractive_index": 2.18, "principal_refractive_indices": [2.152, 2.194, 2.194], "birefringence": 0.042, "reflectance_below_the_gap": 0.138, "electronic_polarisability_Å3_per_formula_unit": 16.5, "static_permittivity_tensor": [[24.7, 0, 0], [0, 24.7, 0], [0, 0, 25.7]], "electronic_permittivity_tensor": [[4.82, 0, 0], [0, 4.82, 0], [0, 0, 4.63]], "born_charges_e": [{"site": "Bi", "mean": 5.14, "tensor": [[5.0, -0.2, 0], [0.2, 5.0, 0], [0, 0, 5.44]]}, {"site": "In", "mean": 3.34, "tensor": [[3.65, 0, 0], [0, 3.65, 0], [0, 0, 2.73]]}, {"site": "Te", "mean": 5.61, "tensor": [[5.78, 0, 0], [0, 5.78, 0], [0, 0, 5.26]]}, {"site": "O", "mean": -2.35, "tensor": [[-1.97, 0.08, 0.39], [-0.09, -2.84, -1.25], [0.31, -1.19, -2.24]]}], "infrared_active_frequencies_cm-1": [77, 96, 97, 111, 171, 223, 253, 304, 374, 418, 489, 511, 574, 587], "permittivity_that_each_adds": [0.01, 8.32, 4.2, 0.62, 0.14, 0.75, 1.43, 0.07, 1.86, 1.2, 1.03, 0.01, 0.26, 0.35], "other_optical_frequencies_cm-1": [94, 100, 128, 138, 207, 271, 295, 303, 319, 344, 419, 501, 504, 552, 556, 572, 630, 674, 683, 689], "highest_polar_longitudinal_frequency_cm-1": 687}, "ground_state": {"method": "r²SCAN", "program": "dft", "energy_above_hull_meV_per_atom": 22, "magnetic_order": "none"}, "notes_on_the_results": {"notes": ["Of the 20.2 that the ions add to the mean permittivity, 8.32 comes from the vibration at 96 cm⁻¹ (kinetic energy 61% Bi, 15% In, 14% O and 10% Te), 4.20 from that at 97 cm⁻¹ (44% Bi, 34% O and 22% Te) and 1.86 from that at 374 cm⁻¹ (81% O and 19% Te). The polar vibrations' mean frequency, weighted by what each adds and taken over inverse squares, is 117 cm⁻¹.", "The lowest optical vibration's kinetic energy is 98% Bi, and the highest one's 85% O and 14% Te.", "The structure's symmetry forbids piezoelectricity.", "The remaining notes are on the crystal's structure and ground state.", "Without spin–orbit coupling, a wide gap in r²SCAN of an oxide of Bi is typically within about 10% of the measured edge of absorption."]}, "run_times": {"this_property": ["r²SCAN DFPT Γ-point phonons, permittivity and Born charges with their ground state (18 atoms, 75 k-points, further k-points of its own for the field's response): 71 s on 16 vCPUs (Intel Xeon)."]}}